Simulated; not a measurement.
{"formula": "Sc4FeGa12", "space_group": "Im-3m", "property": "phonon-limited electrical resistivity", "method": {"name": "An attempt at harmonic phonons and their coupling to each spin's electrons by linear response in PBEsol, without spin–orbit coupling, and then at the Boltzmann equation with the spins held as they came out, whose result our own script scales to the converged plasma energies", "program": "dft"}, "notes": ["Magnons and disorder of the spins are left out. They add to the resistivity and mix the two spins' currents, the more so the nearer the ordering temperature is, which isn't calculated here.", "These numbers are for spins that are held in order, which can itself make directions differ. If the real crystal orders only below 300 K, or not at all, then at 300 K its current isn't polarised, and any disordered moments may scatter more than the phonons do.", "It's in PBEsol since we don't run r²SCAN's linear response on magnets.", "The remaining notes are on the crystal's structure and ground state.", "r²SCAN puts the magnetic metals Cr, Fe and Co too low in energy beside many of their compounds, so one that has been made can seem unstable, most of all where that element is among its competing phases.", "r²SCAN can give a metal moments that are too large, or that the real one lacks, and can choose the wrong order."], "caution": "Some of these results are doubtful; see the notes after them.", "structure": {"cell": {"a": 8.275}, "sites": [["Sc", "8c", 0.25, 0.25, 0.25], ["Fe", "2a", 0, 0, 0], ["Ga", "12d", 0.25, 0, 0.5], ["Ga", "12e", 0.2866, 0, 0]], "relaxed_in": "r²SCAN", "starting_structure": "a calculated one from the Alexandria database"}, "values": {"resistivity_300K_microohm_cm": null}, "ground_state": {"method": "r²SCAN", "program": "dft", "energy_above_hull_meV_per_atom": 15, "magnetic_order": "ferromagnetic"}, "notes_on_the_results": {"notes": ["No value is given. PBEsol loses or turns 63% of its moments, so the response would be of another state than the ground state's. Either state may be the real one.", "Its moments change by 31% with the smearing and k-points of the linear response, so they are too fragile for it. The run's numbers follow all the same. They may be far off.", "The DFT code relaxed the crystal again in PBEsol, starting from the ground state's magnetic order, where its volume is 2.5% smaller. The moments within its atoms' spheres are 65% below the ground state's, and its net moment is 0.71 μB per formula unit, against the ground state's 1.67. Linear response gave its harmonic phonons and their coupling to each spin's electrons, on a mesh that stands for a supercell 14 Å wide.", "With the spins held as they came out, the Boltzmann equation gives a perfect crystal 35.4 μΩ cm from phonons at 300 K. The mean free path, weighted by the current, is 7.50 nm.", "Carriers, in PBEsol: those of the majority spin have a plasma energy of 2.64 eV and 0.13 states per eV per atom, with λ = 0.29 and λ_tr = 0.30. Those of the minority have a plasma energy of 2.37 eV and 0.34 states per eV per atom, with λ = 0.71 and λ_tr = 0.72. λ_tr counts each collision by how much it turns the current.", "By Ziman's formula, each spin's conductivity goes as its plasma energy squared over λ_tr. If only phonons scatter, and no collision flips a spin, the current's spin polarisation is then +50%. It isn't settled on the Fermi surface's mesh, so it isn't among the values.", "By Drude's formula, the resistivity is scaled from the plasma energies on the Fermi surface's mesh to the converged ones. On half as many points along each axis of that mesh, it differs by 4%. For a spin that carries much of the current, the density of states on the mesh for the Fermi surface is 9% above the converged one, so λ is probably about as much too high. The phonons' own mesh wasn't refined."], "on_the_method": {"known_error": "It leaves out magnons and disorder of the spins, and in our tests it gave 0.24 to 0.79 times the measured resistivities of seven magnets that are ordered at 300 K, and Fe's current a polarisation of 21%, against 77% measured in a film (arXiv:2412.20531). Those runs had passed the checks that this one failed."}}, "run_times": {"this_property": ["PBEsol single point, 2 runs (17 atoms, spin-polarised): 12 s (32 k-points) and 35 s (7×7×7 k-mesh) on 4 vCPUs (Intel Xeon).", "PBEsol relaxation (17 atoms, 6×6×6 k-mesh, spin-polarised, 5 steps): 21 s on 16 vCPUs (Intel Xeon).", "PBEsol DFPT electron–phonon coupling with its ground state and Boltzmann resistivity (17 atoms, 4×4×4 k-mesh, 2×2×2 q-mesh, 12×12×12 fine k- and q-mesh, spin-polarised): 52 min on 60 vCPUs (Intel Xeon).", "Together these used 52 vCPU-hours."]}}